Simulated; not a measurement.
{"formula": "SrB12H12", "space_group": "P31c", "property": "effective masses", "method": {"name": "r²SCAN without spin–orbit coupling or phonons, as the bare bands' conductivity masses, averaged over each edge's carriers at 300 K", "program": "The DFT code and BoltzTraP2 26.3.1", "known_error": "We have no test on bands as narrow as its holes', whose masses depend strongly on the functional, and whose real carriers often hop as small polarons, while in our tests the electrons' masses of 12 semiconductors were 8% off HSE06's."}, "notes": ["A carrier's mass is the harmonic mean over directions.", "The distance to the next band is the least at one k-point, among the states within 0.1 eV of the edge.", "A density-of-states mass gives the effective density of states at 300 K, and can lie under the conductivity mass where a band isn't parabolic.", "Coordinates of k are in the reciprocal axes of the conventional cell.", "The remaining notes are on the crystal's structure and ground state.", "The gap in r²SCAN is typically 20 to 30% too narrow, by our tests."], "structure": {"cell": {"a": 7.039, "c": 11.436}, "sites": [["Sr", "2b", "1/3", "2/3", -0.0002], ["B", "6c", 0.0724, 0.4723, 0.3441], ["B", "6c", 0.137, 0.7327, 0.4003], ["B", "6c", 0.1721, 0.5451, 0.4888], ["B", "6c", 0.2128, 0.7084, 0.2552], ["H", "6c", 0.0005, 0.7801, 0.9217], ["H", "6c", 0.0614, 0.4585, 0.573], ["H", "6c", 0.1119, 0.4466, 0.8207], ["H", "6c", 0.1266, 0.7392, 0.1727]], "relaxed_in": "r²SCAN", "starting_structure": "a calculated one from the Materials Project"}, "values": {"electron_mass_mₑ": 1.5, "electron_masses_by_direction_mₑ": {"in the ab plane": 1.6, "along c": 1.4}, "electron_density_of_states_mass_mₑ": 1.2, "effective_density_of_conduction_states_at_300_K_per_cm3": 3.3e+19, "conduction_bottom_at": "Γ", "distance_to_the_next_conduction_band_eV": 0.08, "hole_mass_mₑ": 6.5, "hole_masses_by_direction_mₑ": {"in the ab plane": 6.7, "along c": 6.1}, "hole_density_of_states_mass_mₑ": 16, "effective_density_of_valence_states_at_300_K_per_cm3": 1.7e+21, "valence_top_at": "near k = (0.32, −0.16, 0.18)", "distance_to_the_next_valence_band_eV": 0.0}, "ground_state": {"method": "r²SCAN", "program": "dft", "energy_above_hull_meV_per_atom": 0, "magnetic_order": "none"}, "run_times": {"this_property": ["r²SCAN single point with band energies, 5 runs (50 atoms, 32 k-points): from 15 s (bands at 24 k-points) to 70 s (bands at 320 k-points) on 16 vCPUs (AMD EPYC), summing to 3.5 min.", "r²SCAN single point with band energies (50 atoms, 32 k-points, bands at 1 k-point): 34 s on 4 vCPUs (AMD EPYC).", "BoltzTraP2, band interpolation and Boltzmann transport (50 atoms, 22 bands, 283 irreducible k-points): 8 s on 4 vCPUs (AMD EPYC).", "Together these used 58 vCPU-minutes."]}}